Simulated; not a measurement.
{"fragment": "SiO", "formula": "SiO", "face": "Al₃Sc(111)", "about": "Part of a survey of atoms and small clusters of C, B, Si and P, some with N or O, which a precursor or co-reactant might leave in the thermal atomic layer deposition of Al3Sc on itself. The slab was cut from the crystal at rev-vdW-DF2's lattice (a = 4.094 Å), and is 7.3 Å thick, with its lowest 50% of atoms held and Al and Sc outermost. In rev-vdW-DF2 it had the lowest surface energy of 9 endings of 5 low-index faces that aren't polar, each in its smallest cell, at chemical potentials midway between those of the film's equilibria with its two neighbouring solids. In rev-vdW-DF2's tests of this slab with Cl, CO and an adatom, a finer k-mesh than the energies' moved an energy of adsorption by up to 0.03 eV (2.3%), a wider cell (where the site was the same) by 0.04 eV (2.8%), and more held layers by 0.11 eV (7.6%), where the percentages are of those energies' mean size.", "method": "Plane-wave PAW DFT. rev-vdW-DF2 made the structures and vibrations, from starts that learned potentials proposed, and r²SCAN+rVV10, optB88-vdW and RPBE are single points on those structures. optB88-vdW is close kin to rev-vdW-DF2, so their agreement shows little, and RPBE has no dispersion, so it binds large fragments too weakly. A star marks what is adsorbed. Each fragment is alone in its cell on a clean face, where a film that grows is crowded and rough. Energies are electronic, with no zero-point energy unless they say so. The slab is Al48Sc16, with its lowest 32 atoms held, in a cell of 1.16 nm² by 22.5 Å, with a dipole correction. Its k-mesh is 2×2 shifted for structures and 3×3 shifted for energies, which are extrapolated from a Gaussian smearing of 0.2 eV. Each energy had a search for lower electronic states. rev-vdW-DF2's also tested for a magnet, and the other methods have spin only where it found one. Free molecules and solids were relaxed in rev-vdW-DF2 too, in cells and meshes of their own, and each method has one cutoff for them and the slab. Atoms count as bonded within 1.22 times the sum of their covalent radii plus 0.1 Å, and hollows of different stacking aren't told apart. Wavenumbers are with the slab held still, so by the reduced mass the stretch of a bond to one of its atoms is too low, by up to about half where that atom is much the lighter.", "search": "The learned potential PET-MAD relaxed 40 starts, which were made by docking it at random sites. It then tried 16 changes to the lowest. Another learned potential relaxed 48 more starts. DFT relaxed 5 of the proposed structures.", "known_errors": ["Against 9 binding energies of H, O and small molecules on Ru, Rh and Ir, derived from measurements, the mean absolute error was 0.33 eV (29% of the mean size) in rev-vdW-DF2, 0.49 (43%) in r²SCAN+rVV10, 0.33 (29%) in optB88-vdW and 0.29 (25%) in RPBE. In rev-vdW-DF2, all of them were too strong. RPBE's error is mostly that of NH₃ and two alkanes, which it binds too weakly or not at all. In rev-vdW-DF2, 7 differences between them of over 0.2 eV (0.61 on average) were 25% off, and 100% had the right sign. So rev-vdW-DF2 missed our pass mark (0.2 eV and 25%, with differences under 50% off and 85% right in sign). Trends between faces are barely tested. No measured case had a halogen, a precursor or a large ligand, or was on Mo or a compound.", "No measured case had B, Si, P, a bare cluster or a C–C scission, and the error in an energy of formation grows with each atom.", "A random 75 early fragments were searched again, about three times as hard and from another seed. In rev-vdW-DF2 that found a state over 0.1 eV lower (3% of a mean formation energy) in 6 of them, by at most 0.8 eV. The larger ones among them had had about 50 to 65 starts on PET-MAD, where later ones have 112."], "first_starts_that_became_something_else_on_PET-MAD": {"O* + Si*": 5}, "adsorption_energy_eV": {"reaction": "SiO(g) → SiO*", "rev-vdW-DF2": -2.6, "r²SCAN+rVV10": -2.96, "optB88-vdW": -2.6, "RPBE": -2.0, "range": "0.96 eV, 38% of their mean size (0.36 eV without RPBE)", "signs": "agree"}, "formation_energy_eV": {"reaction": "H2O(g) + SiH4(g) → SiO* + 3 H2(g)", "rev-vdW-DF2": -1.29, "r²SCAN+rVV10": -1.21, "optB88-vdW": -1.37, "RPBE": -0.64, "range": "0.73 eV, 65% of their mean size (0.16 eV without RPBE)", "signs": "agree"}, "desorption": {"about": "Whole, by detailed balance with an ideal gas, assuming that every collision sticks with no barrier, on 15 sites a nm². It may react sooner. The adsorbate's atoms vibrate harmonically on a rigid slab, with imaginary modes and those under 50 cm⁻¹ raised to that, which understates the entropy of what is loosely bound.", "°C": [200, 300, 400], "rev-vdW-DF2_zero_point_change_on_adsorbing_eV": 0.02, "free_energy_of_adsorption_at_10_Pa_eV": {"rev-vdW-DF2": [-1.41, -1.17, -0.93], "r²SCAN+rVV10": [-1.78, -1.54, -1.3], "optB88-vdW": [-1.41, -1.17, -0.93], "RPBE": [-0.81, -0.57, -0.33]}, "log10_rate_constant_per_s": {"rev-vdW-DF2": [-11.0, -6.3, -3.0], "r²SCAN+rVV10": [-14.8, -9.5, -5.7], "optB88-vdW": [-11.0, -6.3, -3.0], "RPBE": [-4.6, -1.0, 1.5], "range": [10.2, 8.5, 7.2], "range_without_RPBE": [3.8, 3.2, 2.7]}}, "in_rev-vdW-DF2": {"bonded": "O to 2 Al and 1 Sc; Si to 3 Al", "bonds_to_the_slab_Å": {"O1–Al(s)": [1.95, 1.95], "O1–Sc(s)": [2.16], "Si2–Al(s)": [2.51, 2.74, 2.74]}, "own_bonds_Å": {"O1–Si2": 1.9}, "bader_charge_e": -1.87, "bader_charges_e": {"O1": -1.76, "Si2": -0.1}, "work_function_eV": {"clean": 4.43, "with_it": 4.49}, "d_band_centre_of_the_bonded_atoms_when_clean_eV": 1.95, "largest_move_of_a_slab_atom_Å": 0.27, "wavenumbers_cm-1": "84 186 249 310 316 426", "poses_and_their_eV_above_it_on_the_structures_mesh": [["O to 2 Al and 1 Sc; Si to 3 Al", 0.0], ["O to 2 Al and 1 Sc; Si to 3 Al and 1 Sc", 0.1]], "structure_Å": "O1 0.00 0.00 0.91; Si2 -1.47 0.85 1.75; Sc(s) 1.66 -0.96 -0.08; Al(s) -1.21 -1.13 -0.12; Al(s) 0.37 1.61 -0.12; Al(s) -2.81 1.62 -0.22"}, "run_times": ["a search for a fragment's poses with the learned potential PET-MAD (66 atoms): 95 s on 16 vCPUs (AMD EPYC).", "relaxations with a learned potential, and not DFT (66 atoms): 6 s on one shared H100.", "rev-vdW-DF2 relaxation of a slab, 6 runs (64 to 66 atoms): 17 to 112 s each on 16 vCPUs (AMD EPYC, Intel Xeon).", "rev-vdW-DF2 single point on a slab, with a search for lower electronic states, 3 runs (64 to 66 atoms): 12 to 139 s each on 16 vCPUs (AMD EPYC).", "r²SCAN+rVV10 single point on a slab, with a search for lower electronic states, 2 runs (64 to 66 atoms): 64 to 69 s each on 16 vCPUs (AMD EPYC).", "optB88-vdW single point on a slab, with a search for lower electronic states, 2 runs (64 to 66 atoms): 26 to 29 s each on 16 vCPUs (AMD EPYC).", "RPBE single point on a slab, with a search for lower electronic states, 2 runs (64 to 66 atoms): 25 to 56 s each on 16 vCPUs (AMD EPYC, Intel Xeon).", "rev-vdW-DF2 force constants of an adsorbate by finite differences in the DFT code (66 atoms): 196 s on 16 vCPUs (Intel Xeon)."]}